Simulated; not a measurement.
{"formula": "SrB4S7", "space_group": "Pmn2_1", "property": "infrared spectrum", "method": {"name": "r²SCAN, from the harmonic vibrations at Γ and the Born charges", "program": "dft", "known_error": "In our tests of r²SCAN on 200 measured infrared and Raman lines of 41 crystals, half of the frequencies were within 1.6% and nine in ten within 7%, soft ones worst, but no intensity was compared with a measurement."}, "notes": ["By symmetry, the optical modes are 17A2, seen in Raman spectra alone; and 18A1 + 16B1 + 18B2, seen in both Raman and infrared spectra.", "Only a few kinds of bond are examined in naming a mode's motion, so it may also stretch others.", "The lines are at their harmonic, transverse frequencies. Stability away from Γ wasn't calculated. Intensities are areas, averaged over directions and for a mole of the formula as it's written. A relative one has the largest as 100, and is null where symmetry forbids the line. Brackets give the direction of the field that is absorbed. Only the main shares of the kinetic energy are given.", "The remaining notes are on the crystal's structure and ground state.", "The gap in r²SCAN is typically 20 to 30% too narrow, by our tests."], "caution": "Some of these results are doubtful; see the notes after them.", "values": {"infrared_active_lines": 52, "strongest_line_cm-1": 661, "its_intensity_km_per_mol": 837, "total_intensity_km_per_mol": 4812, "highest_polar_longitudinal_frequency_cm-1": 783, "lines": [{"frequency_cm-1": 65, "symmetry": "B2 (∥ b)", "relative_intensity": 2, "raman_active": true, "kinetic_energy": "Sr 89%"}, {"frequency_cm-1": 65, "symmetry": "A1 (∥ c)", "relative_intensity": 3, "raman_active": true, "kinetic_energy": "Sr 83%, S 16%"}, {"frequency_cm-1": 87, "symmetry": "B1 (∥ a)", "relative_intensity": 10, "raman_active": true, "kinetic_energy": "S 47%, Sr 45%"}, {"frequency_cm-1": 89, "symmetry": "A1 (∥ c)", "relative_intensity": 9, "raman_active": true, "kinetic_energy": "Sr 76%, S 20%"}, {"frequency_cm-1": 91, "symmetry": "B2 (∥ b)", "relative_intensity": 8, "raman_active": true, "kinetic_energy": "Sr 69%, S 27%"}, {"frequency_cm-1": 96, "symmetry": "A2", "relative_intensity": null, "raman_active": true, "kinetic_energy": "S 65%, Sr 22%"}, {"frequency_cm-1": 99, "symmetry": "A2", "relative_intensity": null, "raman_active": true, "kinetic_energy": "Sr 72%, S 24%"}, {"frequency_cm-1": 110, "symmetry": "B1 (∥ a)", "relative_intensity": 5, "raman_active": true, "kinetic_energy": "S 59%, Sr 29%"}, {"frequency_cm-1": 143, "symmetry": "A1 (∥ c)", "relative_intensity": 0, "raman_active": true, "kinetic_energy": "S 88%"}, {"frequency_cm-1": 150, "symmetry": "B2 (∥ b)", "relative_intensity": 0, "raman_active": true, "kinetic_energy": "S 84%"}, {"frequency_cm-1": 152, "symmetry": "A2", "relative_intensity": null, "raman_active": true, "kinetic_energy": "S 92%"}, {"frequency_cm-1": 158, "symmetry": "B2 (∥ b)", "relative_intensity": 0, "raman_active": true, "kinetic_energy": "S 84%, B 16%"}, {"frequency_cm-1": 162, "symmetry": "A2", "relative_intensity": null, "raman_active": true, "kinetic_energy": "S 87%"}, {"frequency_cm-1": 172, "symmetry": "B1 (∥ a)", "relative_intensity": 0, "raman_active": true, "kinetic_energy": "S 97%"}, {"frequency_cm-1": 176, "symmetry": "A1 (∥ c)", "relative_intensity": 1, "raman_active": true, "kinetic_energy": "S 85%"}, {"frequency_cm-1": 180, "symmetry": "B2 (∥ b)", "relative_intensity": 3, "raman_active": true, "kinetic_energy": "S 92%"}, {"frequency_cm-1": 202, "symmetry": "A1 (∥ c)", "relative_intensity": 3, "raman_active": true, "kinetic_energy": "S 93%"}, {"frequency_cm-1": 214, "symmetry": "A2", "relative_intensity": null, "raman_active": true, "kinetic_energy": "S 92%"}, {"frequency_cm-1": 231, "symmetry": "B1 (∥ a)", "relative_intensity": 0, "raman_active": true, "kinetic_energy": "S 90%"}, {"frequency_cm-1": 238, "symmetry": "A1 (∥ c)", "relative_intensity": 0, "raman_active": true, "kinetic_energy": "S 93%"}, {"frequency_cm-1": 244, "symmetry": "B2 (∥ b)", "relative_intensity": 1, "raman_active": true, "kinetic_energy": "S 92%"}, {"frequency_cm-1": 251, "symmetry": "A2", "relative_intensity": null, "raman_active": true, "kinetic_energy": "S 83%, B 17%"}, {"frequency_cm-1": 255, "symmetry": "B1 (∥ a)", "relative_intensity": 0, "raman_active": true, "kinetic_energy": "S 93%"}, {"frequency_cm-1": 262, "symmetry": "B2 (∥ b)", "relative_intensity": 5, "raman_active": true, "kinetic_energy": "S 93%"}, {"frequency_cm-1": 263, "symmetry": "A1 (∥ c)", "relative_intensity": 0, "raman_active": true, "kinetic_energy": "S 95%"}, {"frequency_cm-1": 283, "symmetry": "A2", "relative_intensity": null, "raman_active": true, "kinetic_energy": "S 91%"}, {"frequency_cm-1": 283, "symmetry": "B2 (∥ b)", "relative_intensity": 1, "raman_active": true, "kinetic_energy": "S 95%"}, {"frequency_cm-1": 290, "symmetry": "A1 (∥ c)", "relative_intensity": 0, "raman_active": true, "kinetic_energy": "S 88%"}, {"frequency_cm-1": 303, "symmetry": "B1 (∥ a)", "relative_intensity": 0, "raman_active": true, "kinetic_energy": "S 83%, B 17%"}, {"frequency_cm-1": 326, "symmetry": "A1 (∥ c)", "relative_intensity": 2, "raman_active": true, "kinetic_energy": "S 88%"}, {"frequency_cm-1": 326, "symmetry": "A2", "relative_intensity": null, "raman_active": true, "kinetic_energy": "S 90%"}, {"frequency_cm-1": 341, "symmetry": "B1 (∥ a)", "relative_intensity": 0, "raman_active": true, "kinetic_energy": "S 89%"}, {"frequency_cm-1": 345, "symmetry": "B2 (∥ b)", "relative_intensity": 0, "raman_active": true, "kinetic_energy": "S 90%"}, {"frequency_cm-1": 353, "symmetry": "A2", "relative_intensity": null, "raman_active": true, "kinetic_energy": "S 85%"}, {"frequency_cm-1": 353, "symmetry": "A1 (∥ c)", "relative_intensity": 0, "raman_active": true, "kinetic_energy": "S 87%"}, {"frequency_cm-1": 364, "symmetry": "B1 (∥ a)", "relative_intensity": 0, "raman_active": true, "kinetic_energy": "S 88%"}, {"frequency_cm-1": 384, "symmetry": "A2", "relative_intensity": null, "raman_active": true, "kinetic_energy": "S 88%"}, {"frequency_cm-1": 388, "symmetry": "A1 (∥ c)", "relative_intensity": 0, "raman_active": true, "kinetic_energy": "S 87%"}, {"frequency_cm-1": 394, "symmetry": "B2 (∥ b)", "relative_intensity": 0, "raman_active": true, "kinetic_energy": "S 86%"}, {"frequency_cm-1": 409, "symmetry": "B1 (∥ a)", "relative_intensity": 0, "raman_active": true, "kinetic_energy": "S 92%"}, {"frequency_cm-1": 414, "symmetry": "B2 (∥ b)", "relative_intensity": 0, "raman_active": true, "kinetic_energy": "S 93%"}, {"frequency_cm-1": 436, "symmetry": "B2 (∥ b)", "relative_intensity": 0, "raman_active": true, "kinetic_energy": "S 98%"}, {"frequency_cm-1": 437, "symmetry": "B1 (∥ a)", "relative_intensity": 0, "raman_active": true, "kinetic_energy": "S 100%"}, {"frequency_cm-1": 438, "symmetry": "A1 (∥ c)", "relative_intensity": 0, "raman_active": true, "kinetic_energy": "S 95%"}, {"frequency_cm-1": 439, "symmetry": "A2", "relative_intensity": null, "raman_active": true, "kinetic_energy": "S 97%"}, {"frequency_cm-1": 551, "symmetry": "B1 (∥ a)", "relative_intensity": 4, "raman_active": true, "kinetic_energy": "B 87%", "motion": "stretches B–S"}, {"frequency_cm-1": 553, "symmetry": "A2", "relative_intensity": null, "raman_active": true, "kinetic_energy": "B 78%, S 22%", "motion": "stretches B–S"}, {"frequency_cm-1": 554, "symmetry": "A1 (∥ c)", "relative_intensity": 40, "raman_active": true, "kinetic_energy": "B 78%, S 22%", "motion": "stretches B–S"}, {"frequency_cm-1": 562, "symmetry": "B2 (∥ b)", "relative_intensity": 8, "raman_active": true, "kinetic_energy": "B 85%", "motion": "stretches B–S"}, {"frequency_cm-1": 603, "symmetry": "A2", "relative_intensity": null, "raman_active": true, "kinetic_energy": "B 80%, S 20%", "motion": "stretches B–S"}, {"frequency_cm-1": 612, "symmetry": "A1 (∥ c)", "relative_intensity": 19, "raman_active": true, "kinetic_energy": "B 81%, S 19%", "motion": "stretches B–S"}, {"frequency_cm-1": 625, "symmetry": "B1 (∥ a)", "relative_intensity": 51, "raman_active": true, "kinetic_energy": "B 76%, S 24%", "motion": "stretches B–S"}, {"frequency_cm-1": 629, "symmetry": "B2 (∥ b)", "relative_intensity": 20, "raman_active": true, "kinetic_energy": "B 87%", "motion": "stretches B–S"}, {"frequency_cm-1": 630, "symmetry": "A2", "relative_intensity": null, "raman_active": true, "kinetic_energy": "B 85%", "motion": "stretches B–S"}, {"frequency_cm-1": 633, "symmetry": "B1 (∥ a)", "relative_intensity": 12, "raman_active": true, "kinetic_energy": "B 84%, S 16%", "motion": "stretches B–S"}, {"frequency_cm-1": 661, "symmetry": "A1 (∥ c)", "relative_intensity": 68, "raman_active": true, "kinetic_energy": "B 83%, S 17%", "motion": "stretches B–S"}, {"frequency_cm-1": 661, "symmetry": "B2 (∥ b)", "relative_intensity": 100, "raman_active": true, "kinetic_energy": "B 78%, S 22%", "motion": "stretches B–S"}, {"frequency_cm-1": 667, "symmetry": "A1 (∥ c)", "relative_intensity": 34, "raman_active": true, "kinetic_energy": "B 85%, S 15%", "motion": "stretches B–S"}, {"frequency_cm-1": 668, "symmetry": "B1 (∥ a)", "relative_intensity": 20, "raman_active": true, "kinetic_energy": "B 84%, S 16%", "motion": "stretches B–S"}, {"frequency_cm-1": 674, "symmetry": "A2", "relative_intensity": null, "raman_active": true, "kinetic_energy": "B 82%, S 18%", "motion": "stretches B–S"}, {"frequency_cm-1": 675, "symmetry": "A2", "relative_intensity": null, "raman_active": true, "kinetic_energy": "B 80%, S 20%", "motion": "stretches B–S"}, {"frequency_cm-1": 684, "symmetry": "B2 (∥ b)", "relative_intensity": 36, "raman_active": true, "kinetic_energy": "B 85%", "motion": "stretches B–S"}, {"frequency_cm-1": 685, "symmetry": "A1 (∥ c)", "relative_intensity": 0, "raman_active": true, "kinetic_energy": "B 87%", "motion": "stretches B–S"}, {"frequency_cm-1": 687, "symmetry": "B1 (∥ a)", "relative_intensity": 2, "raman_active": true, "kinetic_energy": "B 86%", "motion": "stretches B–S"}, {"frequency_cm-1": 702, "symmetry": "B2 (∥ b)", "relative_intensity": 2, "raman_active": true, "kinetic_energy": "B 90%", "motion": "stretches B–S"}, {"frequency_cm-1": 743, "symmetry": "A2", "relative_intensity": null, "raman_active": true, "kinetic_energy": "B 86%", "motion": "stretches B–S"}, {"frequency_cm-1": 749, "symmetry": "A1 (∥ c)", "relative_intensity": 0, "raman_active": true, "kinetic_energy": "B 85%, S 15%", "motion": "stretches B–S"}, {"frequency_cm-1": 750, "symmetry": "B1 (∥ a)", "relative_intensity": 99, "raman_active": true, "kinetic_energy": "B 84%, S 16%", "motion": "stretches B–S"}, {"frequency_cm-1": 782, "symmetry": "B2 (∥ b)", "relative_intensity": 0, "raman_active": true, "kinetic_energy": "B 83%, S 17%", "motion": "stretches B–S"}]}, "structure": {"cell": {"a": 13.227, "b": 5.511, "c": 5.321}, "sites": [["Sr", "2a", 0, 0.1918, 0], ["B", "4b", 0.1232, 0.6716, 0.4073], ["B", "4b", 0.248, 0.1755, 0.4263], ["S", "2a", 0, 0.8172, 0.5263], ["S", "4b", 0.1252, 0.337, 0.5013], ["S", "4b", 0.1259, 0.7137, 0.0487], ["S", "4b", 0.2392, 0.8418, 0.549]], "relaxed_in": "r²SCAN", "starting_structure": "a calculated one from the Alexandria database"}, "ground_state": {"method": "r²SCAN", "program": "dft", "energy_above_hull_meV_per_atom": 15, "magnetic_order": "none"}, "notes_on_the_results": {"notes": ["The second strongest line, at 750 cm⁻¹, is 99% as strong as the strongest, so a small error could make them change places.", "The Born charges, as means over directions and each element's atoms, are 2.88 for Sr, 1.69 for B and −1.37 for S. A line's dipole needn't follow from the mean Born charges, since their principal values run from 1.35 to 1.96 for B and from −2.09 to −0.75 for S."]}, "run_times": {"this_property": ["r²SCAN DFPT Γ-point phonons, permittivity and Born charges with their ground state (24 atoms, 24 k-points, further k-points of its own for the field's response): 71 s on 16 vCPUs (AMD EPYC)."]}}